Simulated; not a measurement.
{"formula": "Rh5Zn4Ga", "space_group": "P4/mmm", "property": "electric field gradients and quadrupole couplings", "method": {"name": "r²SCAN", "program": "dft", "known_error": "In our tests on 74 crystals, 83 quadrupole couplings of various elements lay typically 10% from the measured ones, and within 25% four times in five, though small ones can be far off."}, "notes": ["The gradients are for atoms at rest. Vzz is the tensor's principal value of largest size. A coupling is the size of eQVzz/h, for the isotope's tabulated quadrupole moment Q (Stone, IAEA, INDC(NDS)-0833, 2021). A site's number counts its element's sites in the structure's order."], "caution": "Some of these results are doubtful; see the notes after them.", "structure": {"cell": {"a": 2.986, "c": 14.936}, "sites": [["Rh", "1a", 0, 0, 0], ["Rh", "2g", 0, 0, 0.1998], ["Rh", "2g", 0, 0, 0.402], ["Zn", "2h", 0.5, 0.5, 0.0999], ["Zn", "2h", 0.5, 0.5, 0.2981], ["Ga", "1d", 0.5, 0.5, 0.5]], "relaxed_in": "r²SCAN", "starting_structure": "a calculated one from the Alexandria database"}, "values": {"sites": {"Rh1": {"Vzz_1e21_V_per_m2": null}, "Rh2": {"Vzz_1e21_V_per_m2": 0.34, "asymmetry": 0.0}, "Rh3": {"Vzz_1e21_V_per_m2": -0.67, "asymmetry": 0.0}, "Zn1": {"Vzz_1e21_V_per_m2": 0.03}, "Zn2": {"Vzz_1e21_V_per_m2": 0.4, "asymmetry": 0.0, "isotope": "67Zn", "quadrupole_coupling_size_MHz": 1.18, "highest_NQR_line_MHz": 0.355}, "Ga": {"Vzz_1e21_V_per_m2": -0.94, "asymmetry": 0.0, "Vzz_axis": "along c", "isotope": "69Ga", "quadrupole_coupling_size_MHz": 3.88, "highest_NQR_line_MHz": 1.94}}}, "ground_state": {"method": "r²SCAN", "program": "dft", "energy_above_hull_meV_per_atom": 11, "magnetic_order": "none"}, "notes_on_the_results": {"notes": ["In 10²¹ V/m², Vzz comes out as −0.17 (asymmetry 0.00) at Rh1. That isn't given as a value, since it changes much with the k-points.", "By Löwdin's projections, Ga's p orbital along the axis of Vzz holds 0.85 electrons, and the two across it 0.73 each on average. These counts move charge from anions to cations, so they compare only between sites with like neighbours, and to about 0.03 electron. In our tests an imbalance of under 0.2 electron followed the gradient poorly.", "At Rh2, Rh3, Zn1 and Zn2, a coarser mesh of k-points may change the gradient by up to a quarter, or by 0.04 × 10²¹ V/m² where it is small.", "At Zn1 the asymmetry comes out as 0.00, and 67Zn's coupling and highest NQR line as 0.094 and 0.028 MHz. Only Vzz is given as a value, and it shows only that the gradient is near zero, since in a metal so small a one may be mostly the k-mesh's noise."]}, "run_times": {"this_property": ["r²SCAN single point with electric field gradients (10 atoms, 2,888 k-points): 15 s on 16 vCPUs (AMD EPYC).", "r²SCAN single point with electric field gradients (10 atoms, 1,350 k-points): 37 s on 4 vCPUs (AMD EPYC).", "r²SCAN single point (10 atoms, 676 k-points): 30 s on 4 vCPUs (AMD EPYC).", "Together these used 8.5 vCPU-minutes."]}}